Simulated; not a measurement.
{"formula": "CdGaTaO5", "space_group": "C2/c", "property": "band gap", "method": {"name": "HSE06, without phonons or spin–orbit coupling, but for the values that name the coupling", "program": "dft"}, "notes": ["HSE06's band edges were sought on its k-mesh, at points where the ground state's bands lie at or near their edges, and where its own levels pointed to a narrower gap. So a place that symmetry doesn't fix is usually taken from those bands, and is only rough.", "The change that spin–orbit coupling makes to the gap is from HSE06 made self-consistent with it.", "Coordinates of k are in the reciprocal axes of the conventional cell."], "structure": {"cell": {"a": 6.513, "b": 9.15, "c": 7.391, "beta": 113.35}, "sites": [["Cd", "4e", 0, 0.3355, 0.25], ["Ga", "4e", 0, 0.6885, 0.25], ["Ta", "4a", 0, 0, 0], ["O", "4e", 0, 0.0779, 0.25], ["O", "8f", 0.1272, 0.1926, 0.6233], ["O", "8f", 0.1903, 0.4362, 0.9312]], "relaxed_in": "r²SCAN", "starting_structure": "a calculated one from the Alexandria database"}, "values": {"band_gap_eV": 4.14, "gap_type": "indirect", "valence_top_at": "near k = (0.25, 0.04, −0.21)", "conduction_bottom_at": "Γ", "least_direct_gap_eV": 4.22, "least_direct_gap_at": "Γ", "band_gap_with_spin_orbit_eV": 4.14, "least_direct_gap_with_spin_orbit_eV": 4.22}, "ground_state": {"method": "r²SCAN", "program": "dft", "energy_above_hull_meV_per_atom": 49, "band_gap_eV": 3.08, "band_gap_with_spin_orbit_eV": 3.08, "magnetic_order": "none"}, "notes_on_the_results": {"notes": ["At their nearest, the two edges' k-points lie 0.26 Å⁻¹ apart."], "on_the_method": {"known_error": "In our tests on 35 oxides of early transition metals to which it gave over 4 eV, HSE06's gap was always wider than the measured one, mostly an edge of absorption, by 1.0 eV on average."}}, "run_times": {"this_property": ["HSE06 single point with band energies, 2 runs (16 atoms): 10 s (3×3×3 k-mesh, bands at 1 k-point) and 25 s (30 k-points, bands at 5 k-points) on 16 vCPUs (Intel Xeon).", "HSE06+SOC single point with band energies (16 atoms, 3×3×3 k-mesh, bands at 1 k-point): 84 s on 16 vCPUs (Intel Xeon).", "Together these used 32 vCPU-minutes."]}}